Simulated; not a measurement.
{"material": "amorphous Si₁₈Ge₅Se₆₇S₁₀", "family": "chalcogenide glasses", "design": {"Ge": 5, "As": 0, "Sb": 0, "Si": 18, "Ga": 0, "chalcogens": {"Se": 87, "S": 13}}, "nominal_atomic_percent": {"Si": 18, "Ge": 5, "Se": 66.99, "S": 10.01}, "method": "A learned potential (a NEP fitted to r²SCAN-D3) cooled 16 melts of about 400 atoms from 1400 K at 0.5 K/ps in LAMMPS. The melts were cooled under 0.1 GPa, which was then released. The densities and neighbours are the potential's, at 300 K, over the 16 that stayed amorphous. The mean coordination counts an atom's neighbours, which lie within 1.18 times the sum of the covalent radii. The neighbours are counted in the same way. The rest are means over small cells, which the potential quenched faster. r²SCAN-D3 in the DFT code relaxed the atoms without spin, in a cell whose volume the potential had set, and HSE06 was run on the result. A gap lies between a cell's highest filled and lowest empty levels at Γ. The gap without tail states leaves about four orbitals per hundred atoms out of each band. The formation energy is from the elements' crystals, with no correction. The quench is many orders of magnitude faster than any real melt's, and the glass has no hydrogen or pores, so a deposited film may be denser or lighter. This composition may crystallise or unmix when it is really melted. In tests r²SCAN-D3 lowered the potential's resting cells by 20 to 75 meV/atom, so the potential's structures are approximate.", "check_against_measurements": {"summary": "This method's density was compared with 44 bulk chalcogenide glasses. It was 5% low on average and 12% low at worst, and a change between any two was off by 4.4% (root mean square). Between like glasses of one series it did no better than keeping the volume of an atom constant. The error follows the composition, for a reason that is unchecked. Ge–As–Se glasses with at most 25% Ge and at least 60% Se were 6 to 10% too light and GeS₂ 12%, while selenides with 33 to 40% Ge were within 2%, glasses with Ga within about 3%, and tellurides 0 to 5% too light. The number density is the same quantity over the known mean mass, so it has the same errors. No deposited film was compared, and nor was any gap, formation energy or coordination number.", "properties": {"density": {"bar": "met", "least_change_taken_as_resolved": "13%"}, "number density": {"bar": "met", "least_change_taken_as_resolved": "13%"}}}, "density_g_per_cm3": {"mean": 3.279, "standard_error": 0.008}, "atoms_per_nm3": {"mean": 30.471, "standard_error": 0.074}, "mean_coordination": {"mean": 2.462, "standard_error": 0.001}, "formation_energy_ev_per_atom": {"mean": -0.254, "standard_error": 0.004}, "r2scan_gap_ev": {"mean": 1.263, "standard_error": 0.245}, "r2scan_gap_without_tail_states_ev": {"mean": 2.083, "standard_error": 0.03}, "hse06_gap_ev": {"mean": 1.796, "standard_error": 0.336}, "hse06_gap_without_tail_states_ev": {"mean": 2.739, "standard_error": 0.036}, "each_glass_density_g_per_cm3": [3.312, 3.244, 3.303, 3.329, 3.303, 3.241, 3.261, 3.277, 3.246, 3.294, 3.309, 3.251, 3.284, 3.315, 3.226, 3.266], "neighbours": {"Ge": {"S": {"number": 0.294, "distance_angstrom": 2.25}, "Se": {"number": 3.706, "distance_angstrom": 2.379}}, "Si": {"Si": {"number": 0.009, "distance_angstrom": 2.592}, "S": {"number": 0.954, "distance_angstrom": 2.141}, "Se": {"number": 3.046, "distance_angstrom": 2.292}}, "S": {"Ge": {"number": 0.147, "distance_angstrom": 2.25}, "Si": {"number": 1.717, "distance_angstrom": 2.141}, "S": {"number": 0.003, "distance_angstrom": 2.033}, "Se": {"number": 0.133, "distance_angstrom": 2.212}}, "Se": {"Ge": {"number": 0.277, "distance_angstrom": 2.379}, "Si": {"number": 0.819, "distance_angstrom": 2.292}, "S": {"number": 0.02, "distance_angstrom": 2.212}, "Se": {"number": 0.886, "distance_angstrom": 2.367}}}, "small_cells": {"asked": 6, "relaxed": 6, "with_hse06": 6, "whose_relaxation_ended_early": 0, "with_crystalline_order": 0}, "run_times": ["a learned potential's quench at 0.5 K/ps in LAMMPS, 4 melts to a run, 4 runs (400 atoms): 5,720 to 5,897 s each on 4 vCPUs (AMD EPYC).", "a learned potential's quench of 6 small cells in LAMMPS (79 atoms): 171 s on 4 vCPUs (AMD EPYC).", "r²SCAN-D3 relaxation, 6 runs (79 to 81 atoms): 205 to 773 s each on 16 vCPUs (Intel Xeon).", "r²SCAN-D3 single point, 6 runs (79 to 81 atoms): 13 to 30 s each on 16 vCPUs (Intel Xeon).", "HSE06 single point, 6 runs (79 to 81 atoms): 38 to 82 s each on 16 vCPUs (Intel Xeon)."]}